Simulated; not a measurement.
{"formula": "Na2PtO2", "space_group": "Immm", "property": "Bader charges", "method": {"name": "r²SCAN, with Bader's analysis of the density", "program": "our DFT code", "known_error": "In our tests on over 100 crystals, our DFT code's and VASP's mean charges of an element differed by 0.01 e in the median, and by about 0.3 e at most, in perchlorates, where our DFT code's match a calculation with all the electrons."}, "notes": ["A Bader charge is not an oxidation state: in a salt it's usually smaller, and in an alloy it also counts how the atoms share the space.", "Our own script averages the atoms' charges, and gives any maximum of the density on a bond between two like atoms of a non-metal or metalloid to those atoms.", "The values leave out spin–orbit coupling.", "The remaining notes are on the crystal's structure and ground state.", "In our tests on compounds of Rh, Ir, Pd, Pt or Au with oxygen or a halogen, the gap in r²SCAN was typically 30 to 50% narrower than HSE06's, which may itself be too wide."], "values": {"mean_charges_e": {"Na": 0.86, "Pt": 0.57, "O": -1.15}, "mean_basin_volumes_Å3": {"Na": 8.4, "Pt": 24.4, "O": 13.2}}, "structure": {"cell": {"a": 3.138, "b": 4.571, "c": 9.428}, "sites": [["Na", "4i", 0, 0, 0.3237], ["Pt", "2a", 0, 0, 0], ["O", "4j", 0.5, 0, 0.1401]], "relaxed_in": "r²SCAN", "starting_structure": "a measured one from the Crystallography Open Database"}, "ground_state": {"method": "r²SCAN", "program": "our DFT code", "energy_above_hull_meV_per_atom": 0, "magnetic_order": "none"}, "run_times": {"this_property": ["Our DFT code, r²SCAN single point with Bader charges (5 atoms, 540 k-points): 6 s on 4 vCPUs (AMD EPYC)."]}}